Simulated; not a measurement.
{"formula": "K4Al2Nb11O20F", "space_group": "I4/mmm", "property": "electric field gradients and quadrupole couplings", "method": {"name": "r²SCAN", "program": "dft", "known_error": "In our tests on 74 crystals, 83 quadrupole couplings of various elements lay typically 10% from the measured ones, and within 25% four times in five, though small ones can be far off."}, "notes": ["The gradients are for atoms at rest. Vzz is the tensor's principal value of largest size. A coupling is the size of eQVzz/h, for the isotope's tabulated quadrupole moment Q (Stone, IAEA, INDC(NDS)-0833, 2021). A site's number counts its element's sites in the structure's order."], "caution": "Some of these results are doubtful; see the notes after them.", "values": {"sites": {"K": {"Vzz_1e21_V_per_m2": 1.28, "asymmetry": 0.1, "isotope": "39K", "quadrupole_coupling_size_MHz": 1.87, "highest_NQR_line_MHz": 0.935}, "Al": {"Vzz_1e21_V_per_m2": -0.6, "asymmetry": 0.0, "Vzz_axis": "along c", "isotope": "27Al", "quadrupole_coupling_size_MHz": 2.14, "highest_NQR_line_MHz": 0.641}, "Nb1": {"Vzz_1e21_V_per_m2": -19.4, "asymmetry": 0.0, "isotope": "93Nb", "quadrupole_coupling_size_MHz": 150, "highest_NQR_line_MHz": 25.1}, "Nb2": {"Vzz_1e21_V_per_m2": 2.47, "asymmetry": 0.0, "isotope": "93Nb", "quadrupole_coupling_size_MHz": 19.1, "highest_NQR_line_MHz": 3.19}, "Nb3": {"Vzz_1e21_V_per_m2": -8.03, "asymmetry": 0.72, "isotope": "93Nb", "quadrupole_coupling_size_MHz": 62.1, "highest_NQR_line_MHz": 9.91}, "O1": {"Vzz_1e21_V_per_m2": 0.73, "asymmetry": 0.55, "isotope": "17O", "quadrupole_coupling_size_MHz": 0.452, "highest_NQR_line_MHz": 0.129}, "O2": {"Vzz_1e21_V_per_m2": 2.38, "asymmetry": 0.65, "isotope": "17O", "quadrupole_coupling_size_MHz": 1.47, "highest_NQR_line_MHz": 0.413}, "O3": {"Vzz_1e21_V_per_m2": 2.2, "asymmetry": 0.86, "isotope": "17O", "quadrupole_coupling_size_MHz": 1.36, "highest_NQR_line_MHz": 0.368}, "F": {"Vzz_1e21_V_per_m2": 6.78, "asymmetry": 0.0}}}, "structure": {"cell": {"a": 8.799, "c": 12.672}, "sites": [["K", "8i", 0.3082, 0, 0], ["Al", "4d", 0, 0.5, 0.25], ["Nb", "2b", 0, 0, 0.5], ["Nb", "4e", 0, 0, 0.1844], ["Nb", "16m", 0.1616, 0.1616, 0.3377], ["O", "8h", 0.3299, 0.3299, 0], ["O", "16m", 0.1655, 0.1655, 0.1748], ["O", "16n", 0, 0.339, 0.3342], ["F", "2a", 0, 0, 0]], "relaxed_in": "r²SCAN", "starting_structure": "a calculated one from the Materials Project"}, "ground_state": {"method": "r²SCAN", "program": "dft", "energy_above_hull_meV_per_atom": 0, "magnetic_order": "none"}, "notes_on_the_results": {"notes": ["By Löwdin's projections, Al's p orbital along the axis of Vzz holds 0.45 electrons, and the two across it 0.40 each on average. These counts move charge from anions to cations, so they compare only between sites with like neighbours, and to about 0.03 electron. In our tests an imbalance of under 0.2 electron followed the gradient poorly.", "Where the asymmetry is near 1, Vzz's sign and axis say little.", "The remaining notes are on the crystal's structure and ground state.", "At its size, the gap in r²SCAN is typically 20 to 40% too narrow, by our tests, and can be under half the real one."]}, "run_times": {"this_property": ["r²SCAN single point with electric field gradients (38 atoms, 75 k-points): 11 s on 16 vCPUs (AMD EPYC).", "r²SCAN single point (38 atoms, 75 k-points): 17 s on 16 vCPUs (AMD EPYC).", "Together these used 7.5 vCPU-minutes."]}}